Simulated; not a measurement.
{"formula": "CaY2Al6", "space_group": "P6/mmm", "property": "orbital make-up of the electronic states", "method": {"name": "r²SCAN, with Löwdin's projections of the states", "program": "our DFT code", "known_error": "In our tests on 61 crystals, our DFT code and VASP agreed within 0.05 eV on a centre and 1 point on a share nine times in ten, but another choice of orbitals often changes a share by 10 to 60% of itself, and typically moves a centre by 0.1 eV, or by 0.3 for an early metal's d and 0.7 for a metal's p."}, "notes": ["Our DFT code projects the states on free atoms' orbitals, made orthogonal by Löwdin's method, and our own script averages over energy, so counts and shares are approximate.", "A shell's centre is the mean energy of the middle 80% of its filled states, over all its element's atoms, and its marks are the means around their 10% and 90% points. Its count includes its share of the bonds, so a formally empty shell has one too.", "Energies are from the Fermi level, and states are counted down to −17 eV. A shell may have gaps between its marks, so its centre is a mean and needn't be a level. Weight in a distant band can pull a mark far out, and the centre too.", "Densities of states are of both spins, and are converged to about 5%, except beside narrow peaks and in dips. Those at the Fermi level are averaged over about 0.1 eV, so beside a steep edge they take in its tail.", "The rest of the states lies in shells that aren't named, such as most elements' outer s, or in no orbital, as between the atoms. Most metals' empty p shells aren't projected on, so their neighbours' counts and shares take in part of that weight.", "The empty d shell of Ca is projected on for the shares, and not for the counts.", "The d shells of Ca and Y are wide enough to take in part of the neighbours' states, so their weight in the filled states and at the Fermi level can be too high."], "structure": {"cell": {"a": 7.886, "c": 3.584}, "sites": [["Ca", "1a", 0, 0, 0], ["Y", "2c", "1/3", "2/3", 0], ["Al", "6k", 0.3349, 0, 0.5]], "relaxed_in": "r²SCAN", "starting_structure": "a calculated one from the Alexandria database"}, "values": {"filled_shells": {"Y 4d": {"electrons_per_atom": 2.3, "centre_eV": -2.05, "lower_mark_eV": -5.7, "upper_mark_eV": -0.3}, "Al 3p": {"electrons_per_atom": 2.3, "centre_eV": -2.67, "lower_mark_eV": -6.1, "upper_mark_eV": -0.7}}, "states_at_the_fermi_level_per_eV_per_atom": 0.38, "mean_states_per_eV_per_atom_in_ranges_from_the_fermi_level": {"−1.5 to 0 eV": 0.45, "−0.3 to 0 eV": 0.43, "0 to 0.3 eV": 0.39, "0 to 1.5 eV": 0.37}, "shares_at_the_fermi_level_percent": {"Al 3p": 40, "Y 4d": 37, "Ca 3d": 13, "the rest": 9}, "states_at_the_fermi_level_per_eV_per_atom_of_its_element": {"Ca 3d": 0.46, "Y 4d": 0.64, "Al 3p": 0.23}}, "ground_state": {"method": "r²SCAN", "program": "our DFT code", "energy_above_hull_meV_per_atom": 64, "magnetic_order": "none"}, "notes_on_the_results": {"notes": ["Within 1.5 eV of the Fermi level the density of states, per eV and atom and averaged over about 0.1 eV, is highest (0.64) at the upper end of that range. Within 1.5 eV of the Fermi level it is lowest (0.30) at +0.80 eV."]}, "run_times": {"this_property": ["Our DFT code, r²SCAN single point with density of states, 2 runs (9 atoms, 250 k-points, 1,800-point k-mesh for the density of states): 9 to 11 s each on 16 vCPUs (AMD EPYC).", "Of these, the runs added for the analysis of the shells (methods run: r²SCAN) used 2.9 vCPU-minutes.", "Of these, the runs added for the analysis of the Fermi level (methods run: r²SCAN) used 2.4 vCPU-minutes.", "A calculation may also rest on runs that weren't added for it."]}}